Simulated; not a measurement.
{"formula": "TlNbOBr4", "space_group": "C2", "property": "dielectric response", "method": {"name": "r²SCAN perturbation theory for the field, and r²SCAN+rVV10 finite displacements for the vibrations, at 0 K", "program": "dft", "known_error": "In our tests against measurements, in r²SCAN, electronic permittivities over 5, in transition metals' compounds, were typically 16% too high (12 crystals), and static ones under 20 in those compounds were 13% off (10, mostly measured at room temperature)."}, "notes": ["In our tests on crystals that have gaps under 1.5 eV and no Pb or Bi, the electronic permittivity was up to 40% off.", "The indices and the reflectance, at normal incidence, hold well below the gap and above the vibrations, and the polarisability is by Clausius and Mossotti's relation. A single permittivity is a mean over directions, and the single index and the reflectance follow from the mean electronic permittivity. The principal indices are listed lowest first, and the birefringence is their spread.", "Tensors have x along a and y in the plane of a and b, and a Born tensor is that of the atom at its site's listed position, with a row for each direction of the field. An element's sites are numbered in the structure's order.", "The listed frequencies are harmonic, at Γ and transverse, with each degenerate set given once. Stability away from Γ wasn't calculated.", "The static permittivity is for a cell that keeps its shape, so it leaves out any part from a piezoelectric strain.", "The values leave out spin–orbit coupling.", "The remaining notes are on the crystal's structure and ground state.", "The gap of a halide in r²SCAN+rVV10 is typically 25 to 35% too narrow, by our tests."], "values": {"static_permittivity": 13.8, "electronic_permittivity": 5.22, "ionic_permittivity": 8.59, "refractive_index": 2.28, "principal_refractive_indices": [2.152, 2.188, 2.496], "birefringence": 0.344, "reflectance_below_the_gap": 0.153, "electronic_polarisability_Å3_per_formula_unit": 26.4, "static_permittivity_tensor": [[8.32, 0, -5.35], [0, 10.2, 0], [-5.35, 0, 22.9]], "electronic_permittivity_tensor": [[4.81, 0, -0.5], [0, 4.79, 0], [-0.5, 0, 6.06]], "born_charges_e": [{"site": "Tl", "mean": 1.95, "tensor": [[1.27, 0, -0.4], [0, 1.95, 0], [-0.33, 0, 2.64]]}, {"site": "Nb", "mean": 5.89, "tensor": [[5.02, 0, -0.65], [0, 6.29, 0], [-0.71, 0, 6.37]]}, {"site": "O", "mean": -2.48, "tensor": [[-0.75, 0, 0.09], [0, -5.76, 0], [0.08, 0, -0.94]]}, {"site": "Br1", "mean": -1.35, "tensor": [[-1.72, 0.15, 0.75], [0.04, -0.62, -0.03], [0.81, -0.12, -1.7]]}, {"site": "Br2", "mean": -1.33, "tensor": [[-1.05, 0.06, -0.27], [0.04, -0.62, 0.05], [-0.33, 0.17, -2.33]]}], "infrared_active_frequencies_cm-1": [30, 44, 49, 69, 74, 76, 83, 88, 98, 126, 131, 168, 209, 220, 231, 275, 280, 694], "permittivity_that_each_adds": [0.05, 1.15, 4.51, 0.0, 0.0, 0.06, 0.04, 0.53, 0.16, 0.03, 0.17, 0.0, 0.01, 0.44, 0.51, 0.17, 0.32, 0.44], "other_optical_frequencies_cm-1": [], "highest_polar_longitudinal_frequency_cm-1": 785}, "structure": {"cell": {"a": 13.062, "b": 3.97, "c": 7.656, "beta": 107.62}, "sites": [["Tl", "2a", 0, 0, 0], ["Nb", "2b", 0, 0.5547, 0.5], ["O", "2b", 0, 0.9997, 0.5], ["Br", "4c", 0.1421, 0.4896, 0.3358], ["Br", "4c", 0.1467, 0.4902, 0.8084]], "relaxed_in": "r²SCAN+rVV10", "starting_structure": "a calculated one from the Materials Project"}, "ground_state": {"method": "r²SCAN+rVV10", "program": "dft", "energy_above_hull_meV_per_atom": 0, "magnetic_order": "none"}, "notes_on_the_results": {"notes": ["Light that passes straight through the layers has indices of 2.188 and 2.496, which differ by 0.308.", "For a field straight across the layers the static permittivity is 6.57. Of the 8.59 that the ions add to the mean permittivity, 4.51 comes from the vibration at 49 cm⁻¹ (kinetic energy 66% Tl and 29% Br) and 1.15 from that at 44 cm⁻¹ (67% Tl and 24% Br). The polar vibrations' mean frequency, weighted by what each adds and taken over inverse squares, is 57 cm⁻¹.", "The lowest optical vibration's kinetic energy is 61% Tl, 19% Nb and 18% Br, and the highest one's 89% O and 11% Nb."]}, "run_times": {"this_property": ["r²SCAN+rVV10 finite-difference Γ-point phonons with their ground state (7 atoms, 80 k-points): 54 s on 16 vCPUs (AMD EPYC).", "r²SCAN DFPT permittivity and Born charges with their ground state (7 atoms, 80 k-points, further k-points of its own for the field's response): 17 s on 16 vCPUs (AMD EPYC).", "Together these used 19 vCPU-minutes."]}}